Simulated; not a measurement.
{"formula": "EuFe2As2", "space_group": "I4/mmm", "property": "Mössbauer parameters", "of": {"nucleus": "151Eu"}, "method": {"name": "r²SCAN", "program": "dft", "known_error": "In our tests its isomer shifts missed 26 measured ones by 1.3 mm/s on average, of a range of 14."}, "notes": ["The parameters are for atoms at rest. Velocities are for the γ ray of 21.54 keV. The coupling is eQVzz, for the ground level's tabulated quadrupole moment Q of +903 mb (Stone, IAEA, INDC(NDS)-0833, 2021).", "The isomer shift is against EuF₃, from the density at the nucleus by a straight line that is fitted to the measured shifts of 26 sites. It spreads the shifts of Eu(II) about half as widely again as they are measured. For Eu(III) it has held only in oxides and a fluoride. Beside Cl and Br, r²SCAN left that ion partly divalent, and its shift 4 mm/s too low. We haven't compared this nucleus's calculated couplings with measured ones.", "Spin–orbit coupling is left out, which can move the gradients at and beside Eu. In our tests it moved some heavy elements' by next to nothing, and Bi's in Bi₂Se₃ by over half.", "The gradients are those of the magnetic state, whose order, uneven filling of the orbitals or slight distortion can give a site a gradient or an asymmetry that the structure's symmetry forbids.", "In a metal, Eu that is really trivalent or of intermediate valence can come out too nearly divalent, with a shift that is several mm/s too low.", "The remaining notes are on the crystal's structure and ground state.", "r²SCAN can make the volume of a compound of divalent Eu 5% too small.", "r²SCAN puts europium's filled 4f states too high, which often closes a gap.", "In square sheets of Fe in tetrahedra, r²SCAN gives moments that are too large, and often a gap. Real crystals with such sheets are mostly metals, with smaller moments or, as in FeSe and LiFeAs, no magnetic order.", "r²SCAN can give a metal moments that are too large, or that the real one lacks, and can choose the wrong order."], "caution": "The crystal's structure or ground state is in some doubt; see the notes after the results.", "values": {"sites": {"Eu": {"isomer_shift_mm_per_s": -11.5, "quadrupole_coupling_mm_per_s": 3.97, "Vzz_1e21_V_per_m2": 3.16, "asymmetry": 0.58, "Vzz_axis": "at 87° to its shortest bond (to As)"}}}, "structure": {"cell": {"a": 3.932, "c": 12.344}, "sites": [["Eu", "2a", 0, 0, 0], ["Fe", "4d", 0, 0.5, 0.25], ["As", "4e", 0, 0, 0.3648]], "relaxed_in": "r²SCAN", "starting_structure": "a measured one from the Crystallography Open Database"}, "measured": ["The measured isomer shift of its Fe atoms is about 0.41 mm/s, against α-iron at room temperature, at 300 K, by Mössbauer spectroscopy, on a powder (Komędera et al., Scientific Reports, 2021).", "The measured quadrupole splitting of its Fe atoms is 0.118 mm/s, at room temperature, by Mössbauer spectroscopy, on a powder (Błachowski et al., arXiv:1101.3225, 2011)."], "ground_state": {"method": "r²SCAN", "program": "dft", "energy_above_hull_meV_per_atom": 0, "magnetic_order": "antiferromagnetic"}, "notes_on_the_results": {"notes": ["No hyperfine field is given, since in our tests at Eu and Gd its contact part was 3 to 8 times the whole measured field.", "The remaining notes are on the crystal's structure and ground state.", "In its magnetic order, a distortion strains the crystal by up to 2.0%, which is averaged out in the structure that is given."]}, "run_times": {"this_property": ["r²SCAN single point with electric field gradients, 2 runs (10 atoms, spin-polarised): 2.1 min (1,020 k-points) and 2.9 min (2,112 k-points) on 16 vCPUs (AMD EPYC)."]}}